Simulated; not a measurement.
{"formula": "TaWRh6", "space_group": "P4/mmm", "property": "optical response and colour of a metal", "method": {"name": "r²SCAN", "program": "dft", "known_error": "In our tests on 21 metals, its reflectance near 633 nm missed the measured one by 4 percentage points in the median, but by 19 to 28 in copper, TiN and AuAl₂, and in an earlier test by 38 in VN."}, "notes": ["The spectrum is that of independent particles, without local fields or spin–orbit coupling. The free electrons' damping isn't calculated, but taken as 0.1 eV. The transitions between bands are smeared by 0.1 eV, and their lifetimes, which would smooth peaks and dips, are left out.", "A reflectance is a flat surface's at normal incidence, and the colour is that of its mirror reflection in daylight. They and ε are means over polarisations. The film is free-standing and has that mean ε, and the sunlight is AM1.5G. The sphere is far smaller than the wavelength, and a value for a range is a mean over photon energy.", "The lowest plasmon is taken as the first energy at which ε₁ rises through zero with an ε₂ under 2, or under 5 if that zero is sharp. The strongest peak of energy loss can lie far higher. Over 8 eV ε₁ often grazes zero, so the plasmon can be many eV wide, and another zero could have counted. Its energy hasn't been tested against measurement."], "values": {"unscreened_plasma_energy_of_free_electrons_eV": 5.35, "polarisation_of_plasmon_and_onset": "none, as they are those of the mean ε", "lowest_plasmon_eV": 9.96, "interband_onset_eV": null, "reflectance_percent": {"450 nm": 66, "550 nm": 65, "633 nm": 63, "650 nm": 63}, "permittivity_at_633_nm": {"ε1": 9.9, "ε2": 44}, "interband_ε2": {"0.5 eV": 13, "0.75 eV": 29, "1 eV": 44, "1.25 eV": 42, "1.5 eV": 45, "2 eV": 44, "3 eV": 34, "5 eV": 10}, "colour_CIELAB": {"L*": 84, "a*": -1, "b*": -1, "C*": 2}, "sunlight_absorbed_by_an_opaque_piece_percent": 36, "daylight_through_a_10_nm_film_percent": 8, "width_of_hyperbolic_range_eV": 0.0, "absorption_of_a_small_sphere_in_water_um2_per_um3": {"400 to 700 nm": 6.2, "700 to 1350 nm": 2.4}, "mean_interband_ε2_from_800_to_2500_nm": 36}, "structure": {"cell": {"a": 5.443, "c": 3.848}, "sites": [["Ta", "1a", 0, 0, 0], ["W", "1c", 0.5, 0.5, 0], ["Rh", "2f", 0, 0.5, 0], ["Rh", "4k", 0.2536, 0.2536, 0.5]], "relaxed_in": "r²SCAN", "starting_structure": "a calculated one from the Alexandria database"}, "ground_state": {"method": "r²SCAN", "program": "dft", "energy_above_hull_meV_per_atom": 16, "magnetic_order": "none"}, "notes_on_the_results": {"notes": ["The free electrons' plasma energy is 5.35 eV (5.4 across c and 5.3 along c). The mean ε₁ first rises through zero at 0.65 eV, but with an ε₂ of 28 that is too damped to count as a plasmon. The lowest zero that is sharp, or has little loss, is the plasmon at 9.96 eV.", "Up to 8 eV, the mean ε₂ of the transitions between bands has a local peak of 52 at 1.7 eV. It is already over 1 at 0.3 eV, the lowest energy that is looked at, so no onset is given. A clear window, in which it stays under 1 just above the plasmon, is looked for only where the plasmon lies under 5 eV.", "The absorption of a small sphere of it in water has no strong, clear peak between 0.5 and 5 eV, but rises to 36 μm² per μm³ by 5 eV. The sphere's plasmon needs ε₁ near −3.5 and a small ε₂.", "From 2.36 eV to 2.46 eV, ε₁ is negative for one polarisation and positive for another. But to count as hyperbolic it has to be larger in size than ε₂ in both, and no such range is 0.05 eV wide. Within that stretch it comes nearest at 2.43 eV, where ε is −1.6 + 43i across c and 2.0 + 49i along c."]}, "run_times": {"this_property": ["r²SCAN single point with independent-particle optics (8 atoms, 504 k-points, 252-point k-mesh for the optics, 142 bands, k·p interpolation between the k-points): 95 s on 4 vCPUs (AMD EPYC)."]}}